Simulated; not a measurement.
{"formula": "CoRh2TeO8", "space_group": "Cmmm", "property": "magnetic ground state among collinear orders", "method": {"name": "r²SCAN+U (U = 2.3 eV on Co)", "program": "dft", "known_error": "On oxides and halides with a U in our tests, it told rightly whether a magnet has a net moment or is an antiferromagnet in 158 of 184, missed measured ordered moments by 0.3 μB on average, and gave an order to 10 of 11 that really have none. Its competing phases and elements may have used any of our builds. Put on one zero, their energies agreed within 0.13 meV per atom in nine of ten, but about one magnetic run in fifty ended in another state."}, "notes": ["The moments are spins alone, and a site's is that within a sphere whose radius is about 0.4 of its atom's shortest bond. That holds only a third to three quarters of a 4d or 5d ion's spin.", "A label such as O1 counts that element's sites, in the structure's order.", "The values with spin–orbit coupling rest on a further run, with no atom moved and the spins started along c. All the others leave it out.", "The magnetic orders were compared without spin–orbit coupling, which is strong on Rh, and can change which is lowest."], "caution": "Some of these results are doubtful; see the notes after them.", "structure": {"cell": {"a": 6.431, "b": 6.476, "c": 6.164}, "sites": [["Co", "2a", 0, 0, 0], ["Rh", "4l", 0, 0.5, 0.245], ["Te", "2d", 0, 0, 0.5], ["O", "4g", 0.3084, 0, 0], ["O", "4h", 0.3029, 0, 0.5], ["O", "8n", 0, 0.1911, 0.2572]], "relaxed_in": "r²SCAN+U (U = 2.3 eV on Co)", "starting_structure": "a calculated one from the Alexandria database"}, "values": {"magnetic_order": "antiferromagnetic", "kind_of_order_is_decided_in_this_method": true, "net_moment_μB_per_formula_unit": 0.0, "site_moments_μB": {"Co": [2.78, -2.78], "Rh": [0.36, -0.36], "O1": [0.33, -0.33], "O3": [0.07, -0.07]}, "with_spin_orbit": {"sizes_of_spin_moments_μB": {"Co": 2.78, "Rh": 0.36, "O": {"from": 0.0, "to": 0.33}}}, "without_it_on_the_same_k_points": {"sizes_of_spin_moments_μB": {"Co": 2.78, "Rh": 0.36, "O": {"from": 0.0, "to": 0.33}}}, "list_of_orders": [{"order": "the ground state's order (spins opposed in all of the Rh–Rh pairs at 3.14 Å, none of the Co–Rh pairs at 3.57 Å, none of the Co–Co pairs at 4.56 Å and all at 6.16 Å)", "energy_meV_per_magnetic_atom": -4.8}, {"order": "parallel spins", "energy_meV_per_magnetic_atom": 0}, {"order": "spins opposed in all of the Rh–Rh pairs at 3.14 Å, all of the Co–Rh pairs at 3.57 Å, all of the Co–Co pairs at 4.56 Å and all at 6.16 Å", "energy_meV_per_magnetic_atom": 4.1}, {"order": "Co opposed to Rh (spins opposed in none of the Rh–Rh pairs at 3.14 Å, all of the Co–Rh pairs at 3.57 Å, none of the Co–Co pairs at 4.56 Å and none at 6.16 Å) (0.2 μB on Rh)", "energy_meV_per_magnetic_atom": 98}]}, "ground_state": {"method": "r²SCAN+U", "program": "dft", "energy_above_hull_meV_per_atom": 55}, "notes_on_the_results": {"notes": ["By their coarse meshes of k-points, the list's energies can be several meV off.", "Spins are parallel out to 3.02 Å, and opposed in all of the Rh–Rh pairs at 3.14 Å and in none of the Co–Rh pairs at 3.55 Å. The spins form (001) layers 1.5 to 3.1 Å apart, three up and three down.", "This is the lowest state found from 15 collinear starts. The list's distances and energies, per Co or Rh atom, are from rougher runs with fewer k-points, on the structure relaxed from parallel spins. With the full k-points, and relaxed only where that promised a gain, this state lies 4.9 meV per Co or Rh atom below parallel spins. Relaxing this order promised next to no gain, so its structure is the one to which the parallel start relaxed. The list leaves out further states, from +7.2 up.", "The electrons with a U may settle in several states, and this is the lowest that a search found in this cell.", "The crystal comes out as a metal with its U, which suits insulators: a U favours moments, and an order of charges or orbitals that would open a gap can be missed."]}}